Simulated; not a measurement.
{"formula": "BaRhN", "space_group": "P4_2/mmc", "property": "Bader charges", "method": {"name": "r²SCAN, with Bader's analysis of the density", "program": "our DFT code", "known_error": "In our tests on over 100 crystals, our DFT code's and VASP's mean charges of an element differed by 0.01 e in the median, and by about 0.3 e at most, in perchlorates, where our DFT code's match a calculation with all the electrons."}, "notes": ["A Bader charge is not an oxidation state: in a salt it's usually smaller, and in an alloy it also counts how the atoms share the space.", "Our own script averages the atoms' charges, and gives any maximum of the density on a bond between two like atoms of a non-metal or metalloid to those atoms.", "Electrons between the atoms, as in an electride, count as an atom's unless the density has a maximum there."], "values": {"mean_charges_e": {"Ba": 1.34, "Rh": -0.1, "N": -1.24}, "mean_basin_volumes_Å3": {"Ba": 24.5, "Rh": 24.4, "N": 12.9}}, "structure": {"cell": {"a": 3.797, "c": 8.576}, "sites": [["Ba", "2e", 0, 0, 0.25], ["Rh", "2b", 0.5, 0.5, 0], ["N", "2c", 0, 0.5, 0]], "relaxed_in": "r²SCAN", "starting_structure": "a calculated one from the Open Quantum Materials Database"}, "ground_state": {"method": "r²SCAN", "program": "our DFT code", "energy_above_hull_meV_per_atom": 32, "magnetic_order": "none"}, "notes_on_the_results": {"notes": ["The remaining notes are on the crystal's structure and ground state.", "The crystal lies 32 meV per atom above another structure of this formula, one from our own calculations in space group P4/mmm."]}, "run_times": {"this_property": ["Our DFT code, r²SCAN single point with Bader charges (6 atoms, 648 k-points): 11 s on 4 vCPUs (AMD EPYC)."]}}